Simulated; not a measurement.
{"formula": "BiMgIn2O6", "space_group": "R3", "property": "effective masses", "method": {"name": "r²SCAN without spin–orbit coupling or phonons, as the bare bands' conductivity masses, averaged over each edge's carriers at 300 K", "program": "The DFT code and BoltzTraP2 26.3.1", "known_error": "We have no test on magnets or on bands as narrow as its holes', whose masses depend strongly on the functional, and whose real carriers often hop as small polarons."}, "notes": ["A carrier's mass is the harmonic mean over directions.", "The distance to the next band is the least at one k-point, among the states within 0.1 eV of the edge.", "The moments are held in their order, which a real crystal may have lost at 300 K. Another order, even of nearly the same energy, can halve or double a heavy mass.", "The remaining notes are on the crystal's structure and ground state.", "The gap of an oxide of Zn, Cd, In or tetravalent Sn in r²SCAN is often half the real one.", "r²SCAN can choose the wrong magnetic order, or give one to a crystal that really has none."], "caution": "Some of these results are doubtful; see the notes after them.", "values": {"electron_mass_mₑ": 0.59, "electron_masses_by_direction_mₑ": {"in the ab plane": 0.64, "along c": 0.51}, "electron_density_of_states_mass_mₑ": 0.53, "effective_density_of_conduction_states_at_300_K_per_cm3": 9.7e+18, "distance_to_the_next_conduction_band_of_its_spin_eV": 2.89, "hole_mass_mₑ": 10, "hole_masses_by_direction_mₑ": {"in the ab plane": 7.5, "along c": 31}, "hole_density_of_states_mass_mₑ": 22, "effective_density_of_valence_states_at_300_K_per_cm3": 2.7e+21, "distance_to_the_next_valence_band_of_its_spin_eV": 1.41}, "structure": {"cell": {"a": 5.525, "c": 14.548}, "sites": [["Bi", "3a", 0, 0, 0], ["Mg", "3a", 0, 0, 0.4959], ["In", "3a", 0, 0, 0.2808], ["In", "3a", 0, 0, 0.7862], ["O", "9b", 0.0132, 0.2927, 0.392], ["O", "9b", 0.0357, 0.6729, 0.5567]], "relaxed_in": "r²SCAN", "starting_structure": "a calculated one from the Alexandria database"}, "ground_state": {"method": "r²SCAN", "program": "dft", "energy_above_hull_meV_per_atom": 82, "magnetic_order": "antiferromagnetic"}, "notes_on_the_results": {"notes": ["The gap of these bands, 0.13 eV, is well under HSE06's, 0.78, so their edges may be other states than the real ones, or have other shapes.", "The magnetic cell is twice as large as the crystal's primitive cell. That folds the bands, so the next band can be the same one, brought from another wavevector.", "The remaining notes are on the crystal's structure and ground state.", "By the formula's charges, its Bi has a partly filled s shell, so in the real crystal those ions may split into two valences, and have no moments. In our tests the lowest forms of BaBiO₃, SrBiO₃ and BiO₂ had two Bi sites and no moments."]}, "run_times": {"this_property": ["r²SCAN single point with band energies, 6 runs (20 atoms, 392 k-points, spin-polarised): from 23 s (bands at 1 k-point) to 95 s (bands at 320 k-points) on 16 vCPUs (AMD EPYC), summing to 6.6 min.", "BoltzTraP2, band interpolation and Boltzmann transport (20 atoms, 4 bands, 558 irreducible k-points): 5 s on 4 vCPUs (Intel Xeon).", "Together these used 1.8 vCPU-hours."]}}